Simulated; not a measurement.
{"formula": "Mn6Sn2CN", "space_group": "P4/mmm", "property": "relaxed structure and formation energy", "method": {"name": "r²SCAN", "program": "dft", "known_error": "On magnetic metals in our tests, it missed measured formation enthalpies by 0.08 eV per atom and volumes by 2% on average. Its competing phases and elements may have used any of our builds. Put on one zero, their energies agreed within 0.13 meV per atom in nine of ten, but about one magnetic run in fifty ended in another state."}, "notes": ["A learned potential took the relaxation's first steps, and DFT finished it. No distortion of lower symmetry was looked for, except any that an order of spins or orbitals brings, so the crystal may be unstable against one.", "The values with spin–orbit coupling rest on a further run, with no atom moved and the spins started along c. All the others leave it out.", "The hull is built from a list of measured and predicted phases of these elements, in the same method. Most of those were relaxed by a learned potential and then loosely by DFT, which in a few left the potential's cell as it was.", "In our tests the cohesive energies of 22 transition metals missed by 0.4 eV per atom on average, and a compound carries its elements' errors in proportion.", "The states at the Fermi level are averaged over about 0.1 eV.", "A label such as Mn1 counts that element's sites, in the structure's order.", "Our list of phases has no other structure of this formula, so none was compared.", "A non-collinear magnetic order, of which none was calculated, may be lower.", "r²SCAN can give a metal moments that are too large, or that the real one lacks, and can choose the wrong order.", "r²SCAN's large moments on Mn made several metals' volumes over 5% too large in our tests."], "caution": "Some of these results are doubtful; see the notes after them.", "structure": {"cell": {"a": 4.158, "c": 8.027}, "sites": [["Mn", "2e", 0, 0.5, 0.5], ["Mn", "2f", 0, 0.5, 0], ["Mn", "2g", 0, 0, 0.2496], ["Sn", "2h", 0.5, 0.5, 0.2469], ["C", "1a", 0, 0, 0], ["N", "1b", 0, 0, 0.5]], "relaxed_in": "r²SCAN", "before_relaxation": {"source": "a calculated one, made by putting other elements into a structure from the Materials Project or the Crystallography Open Database and relaxing it with the learned potential PET-OMat", "space_group": "P4/mmm", "cell": {"a": 3.939, "c": 7.831}, "sites": [["Mn", "2e", 0, 0.5, 0.5], ["Mn", "2f", 0, 0.5, 0], ["Mn", "2g", 0, 0, 0.2512], ["Sn", "2h", 0.5, 0.5, 0.2475], ["C", "1a", 0, 0, 0], ["N", "1b", 0, 0, 0.5]]}}, "values": {"formation_energy_eV_per_atom": -0.229, "energy_above_hull_meV_per_atom": 0, "cohesive_energy_eV_per_atom": 4.06, "band_gap_eV": 0.0, "states_at_fermi_level_per_eV_per_atom": 0.33, "unenhanced_sommerfeld_coefficient_mJ_per_K2_per_mol_of_atoms": 0.78, "density_g_per_cm3": 7.1, "volume_Å3_per_atom": 13.88, "magnetic_order": "antiferromagnetic", "kind_of_order_is_decided_in_this_method": true, "net_moment_μB_per_formula_unit": 0.0, "formation_energy_with_spin_orbit_eV_per_atom": -0.229, "band_gap_with_spin_orbit_eV": 0.0, "states_at_fermi_level_with_spin_orbit_per_eV_per_atom": 0.34, "dimensions_of_bonding": 3, "is_polar": false, "nearest_neighbours_Å": {"Mn–C": 2.0, "Mn–N": 2.01, "Mn–Sn": 2.87}, "neighbours": {"Mn1": "2 N at 2.08 Å (180° apart), 8 Mn (4 at 2.89 and 4 at 2.94 Å) and 4 Sn at 2.91 Å", "Mn2": "2 C at 2.08 Å (180° apart), 4 Sn at 2.87 Å and 8 Mn (4 at 2.89 and 4 at 2.94 Å)", "Mn3": "1 C at 2.00 Å, 1 N at 2.01 Å (C–Mn–N 180°), 8 Mn at 2.89 Å and 4 Sn at 2.94 Å", "Sn": "12 Mn (4 at 2.87, 4 at 2.91 and 4 at 2.94 Å) [cuboctahedron]", "C": "6 Mn (2 at 2.00 and 4 at 2.08 Å) [CMn₆ octahedron]", "N": "6 Mn (2 at 2.01 and 4 at 2.08 Å) [NMn₆ octahedron]"}, "shortest_distances_of_other_pairs_Å": {"Sn–Sn": 3.96}, "lowest_mixture_of_other_formulas": [{"formula": "Mn3SnC", "space_group": "Pm-3m", "share_of_atoms": 0.5, "formation_energy_eV_per_atom": -0.094, "structure_is_from": "the Materials Project"}, {"formula": "Mn3SnN", "space_group": "Pm-3m", "share_of_atoms": 0.5, "formation_energy_eV_per_atom": -0.331, "structure_is_from": "the Materials Project"}], "energy_above_that_mixture_meV_per_atom": -17}, "notes_on_the_results": {"notes": ["The formation energy is relative to antiferromagnetic δ-Mn (lower in r²SCAN than its usual form), grey Sn, graphite and N₂ molecules.", "In its magnetic order, a distortion shifts atoms by up to 0.09 Å, which is averaged out in the structure that is given."]}, "run_times": {"relaxation_and_ground_state": ["The learned potential PET-OMat, first guess at the structure, which DFT may not use (10 atoms): 11 s on 4 vCPUs (AMD EPYC).", "r²SCAN single point, 22 runs (10 atoms, spin-polarised): from 8 s (64 k-points) to 35 s (576 k-points) on 4 vCPUs (AMD EPYC), summing to 7.6 min.", "r²SCAN single point, 13 runs (spin-polarised): from 10 s (20 atoms, 150 k-points, light settings) to 32 s (20 atoms, 350 k-points) on 16 vCPUs (AMD EPYC), summing to 3.0 min.", "r²SCAN relaxation, 6 runs (spin-polarised): from 12 s (10 atoms, 294 k-points, 4 steps) to 29 s (20 atoms, 150 k-points, 6 steps) on 16 vCPUs (AMD EPYC), summing to 1.9 min.", "r²SCAN single point with band energies (10 atoms, 600 k-points, bands at 275 k-points, spin-polarised): 39 s on 16 vCPUs (AMD EPYC).", "r²SCAN single point with density of states (10 atoms, 128 k-points, 1,024-point k-mesh for the density of states, spin-polarised): 21 s on 16 vCPUs (AMD EPYC).", "r²SCAN+SOC single point with density of states (10 atoms, 128 k-points, 1,024-point k-mesh for the density of states): 38 s on 16 vCPUs (AMD EPYC).", "Together these used 2.3 vCPU-hours."]}}